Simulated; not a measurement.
{"formula": "RbHB2P2O9", "space_group": "P2_1/c", "property": "elastic stiffness", "method": {"name": "r²SCAN, from the stresses under strains of about 1% with the atoms relaxed, at 0 K", "program": "dft", "known_error": "In our tests of r²SCAN on semiconductors and insulators without moments, the bulk modulus was typically 6% from the measured one (167 crystals), and the shear modulus 4%, mostly too high (57)."}, "notes": ["The constants are the independent ones, in Voigt's notation, with x along a and y in the plane of a and b.", "The first three moduli are a polycrystal's, as Hill's means of Reuss's and Voigt's bounds, and they give the sound speeds and the Debye temperature. The hydrostatic bulk modulus is a single crystal's, in the limit of zero pressure. The minimum conductivity is Cahill's estimate of what vibrations alone would carry in the same solid fully disordered, at high temperature, and isn't the crystal's.", "An elastically stable crystal can still have unstable vibrations.", "The remaining notes are on the crystal's structure and ground state.", "The gap in r²SCAN is typically 20 to 30% too narrow, by our tests."], "values": {"bulk_modulus_GPa": 37.0, "shear_modulus_GPa": 29.7, "young_modulus_GPa": 70.4, "poisson_ratio": 0.18, "elastically_stable": true, "elastic_constants_GPa": {"C11": 111, "C12": 7.6, "C13": 4.9, "C22": 67.7, "C23": 29.9, "C33": 70.7, "C44": 25.7, "C55": 25.6, "C66": 38.1, "C15": 3.9, "C25": 3.2, "C35": -1.6, "C46": 6.8}, "density_g_per_cm3": 2.88, "hydrostatic_bulk_modulus_GPa": 36.8, "bulk_modulus_bounds_GPa": [36.8, 37.2], "shear_modulus_bounds_GPa": [27.8, 31.7], "universal_anisotropy_index": 0.72, "bulk_over_shear_modulus": 1.24, "young_moduli_along_x_y_z_GPa": [110, 54.2, 57.1], "linear_compressibilities_along_x_y_z_per_TPa": [7.96, 9.81, 9.4], "longitudinal_sound_speed_km_per_s": 5.16, "transverse_sound_speed_km_per_s": 3.21, "mean_sound_speed_km_per_s": 3.54, "debye_temperature_K": 459, "minimum_lattice_thermal_conductivity_W_per_m_K": 1.2}, "measured": ["Measured on RbB2P2O8(OH) (monoclinic): density 2.887 g/cm³ (calculated from X-ray cell)."], "structure": {"cell": {"a": 6.767, "b": 12.22, "c": 8.82, "beta": 97.46}, "sites": [["Rb", "4e", 0.2329, 0.1184, 0.1871], ["H", "4e", 0.2764, 0.5235, 0.4129], ["B", "4e", 0.1146, 0.6353, 0.9669], ["B", "4e", 0.4335, 0.6355, 0.8601], ["P", "4e", 0.2081, 0.036, 0.6797], ["P", "4e", 0.3753, 0.7103, 0.5578], ["O", "4e", 0.0971, 0.1358, 0.6046], ["O", "4e", 0.1189, 0.5721, 0.1151], ["O", "4e", 0.1568, 0.7501, 0.5131], ["O", "4e", 0.1837, 0.0358, 0.8514], ["O", "4e", 0.2422, 0.5915, 0.8683], ["O", "4e", 0.4024, 0.5987, 0.4953], ["O", "4e", 0.4282, 0.0432, 0.6567], ["O", "4e", 0.4393, 0.7155, 0.7321], ["O", "4e", 0.4893, 0.2001, 0.5018]], "relaxed_in": "r²SCAN", "starting_structure": "a calculated one from the Materials Project"}, "ground_state": {"method": "r²SCAN", "program": "dft", "energy_above_hull_meV_per_atom": 0, "magnetic_order": "none"}, "run_times": {"this_property": ["r²SCAN relaxation in a fixed cell for the elastic constants, 9 runs (60 atoms, 36 k-points): from 21 s (4 steps) to 87 s (8 steps) on 16 vCPUs, summing to 7.6 min."]}}